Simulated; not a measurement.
{"series": "B in place of the Ge on the dangling bonds in a stack of GeO₂ on Ge(001)", "what_changes": "the site", "about": "These values are gathered from the members' own records, and the series may have further members that aren't given here. A pair of members is compared in the methods that have both. The methods disagree on it if two put it in opposite orders, each by more than any stated margin, and it's otherwise too close to tell if one is within that margin. Signs are counted likewise. A percentage is null where the mean size is within the margin. Agreement between methods doesn't show that they're right.", "quantities": [{"quantity": "the energy that passivation takes up, in eV, with atoms exchanged with their elements and the Fermi level at mid-gap in Ge", "methods_and_checks": ["Plane-wave PAW DFT, with waves that fade out about a cutoff of 510 eV and end at 561, the one k-point (¼, ¼, ¼) and 0.01 eV of Gaussian smearing. The meta-GGA r²SCAN and the screened hybrid HSE06 each relaxed all the atoms, at a fixed lattice. The learned potential PET-MAD proposed the forms. Each defect is in its lowest held charge, and a group such as OH is whole unless a note says otherwise. A layer's band edges are calculated apart, in the same functional on a k-mesh, and lined up by the potential at its inner atoms. They are the bulk material's, and lack a thin layer's confinement, though a monolayer's are those of the lone sheet. A crystal's have r²SCAN's shift from spin–orbit coupling, which nothing else has, and a glass's lie in the tails of its bands. Against 10 measured activation energies of H₂'s reaction with dangling bonds and of the H's loss, with zero-point terms, HSE06 was 0.35 eV off on average (16% of their size). That missed our marks, but beat predicting no change between like cases. The others' mean misses were: HISS 0.36 eV (17%), r²SCAN 0.39 eV (18%). At the Si and Ge of a channel, its barriers counted from H₂ in the gas were on average 0.33 eV too low (21%), and its energies to free an H atom 0.48 eV too high (18%). Some of the measured barriers count from H₂ dissolved in the oxide, which could move that first error by 0.1 eV (6%) either way. Those are all in Si, SiGe, SiC or SiO₂, and no other material's, passivant's or step's energy was checked. r²SCAN's anharmonic X–H stretches were on average 2.6% from 12 measured ones, some of them on free surfaces. That failed our check, as it did no better between like cases than predicting no change. Against 10 measured levels of dangling bonds at Si and SiC under SiO₂, HSE06 was 0.58 eV off on average (28% of the gap). That failed our check, as it did no better between like cases than predicting no change. On Si its +1/0 levels were on average 0.31 eV too low (28%), and its 0/−1 levels 0.13 eV too high (12%). On SiC those of a C adatom over a second-layer C, which may not be the measured centre, were 2.01 eV too high (62%). Against 46 measured levels of main-group defects in bulk crystals, placed in the middle of such stacks' channels, HSE06 gave a value for 43, and was 0.13 eV off on average (7% of the gap). That missed our marks, but beat predicting no change between like cases. Against 24 measured levels of transition metals placed likewise, HSE06 was 0.18 eV off on average (13% of the gap). That passed our check. Against 9 measured levels in insulators, which are less surely assigned, HSE06 gave a value for 7, and was 0.54 eV off on average (8% of the insulator's calculated gap), mostly too low. That missed our marks, but beat predicting no change between like cases. Against 36 measured valence offsets at insulators, HSE06 was 0.73 eV off on average (36% of their size), mostly too low. That missed our marks, but beat predicting no change between like cases. HSE06's isotropic hyperfine couplings were a median of 22% from 9 measured ones. That missed our marks, but beat predicting no change between like cases. For GeO₂ on Ge(001), the HSE06 barrier for holes from Ge into amorphous GeO₂, as a mean over its interfaces, is 0.64 eV (16%) under the median of 3 laboratories' measurements, which span 0.9 eV. "], "members": [{"member": "a dangling bond on Ge, backed by three Ge, at H102, 1.4 Å into the Ge from interface 2, Ge(001) under GeO₂", "note": "At mid-gap HSE06 has the charge −1 when bare, and 0 with the passivant. With the passivant: In HSE06 the far atoms' potential fits the model of charge −3 and −4 poorly, so its correction is less sure.", "HSE06": 1.62, "HISS": 1.64, "r²SCAN": 1.59}, {"member": "a dangling bond on Ge, backed by three Ge, at H98, 0.8 Å into the Ge from interface 1, Ge(001) under GeO₂", "note": "At mid-gap HSE06 has the charge −1 when bare, and 0 with the passivant.", "HSE06": 1.06, "HISS": 1.0, "r²SCAN": 1.03}, {"member": "a dangling bond on Ge, backed by three O, at H104, 3.6 Å into the amorphous GeO₂ from interface 2, Ge(001) under GeO₂", "note": "Bare: In r²SCAN charge 0 lies 0.48 eV lower, by its relaxation alone, once the defect has moved to a site nearby, which isn't counted here.", "HSE06": -3.57, "HISS": -3.74, "r²SCAN": -3.39}, {"member": "a dangling bond on Ge, backed by two Ge and one O, at H99, 0.8 Å into the Ge from interface 1, Ge(001) under GeO₂", "note": "At mid-gap HSE06 has the charge −1 when bare, and 0 with the passivant.", "HSE06": -0.74, "HISS": -0.81, "r²SCAN": -0.66}], "agreement": {"margin": 0.05, "all methods": {"on_each_member's_sign": {"agree": 4, "disagree": 0}, "on_each_pair's_order": {"agree": 6, "disagree": 0}}, "HISS against HSE06": {"on_each_member's_sign": {"agree": 4, "disagree": 0}, "on_each_pair's_order": {"agree": 6, "disagree": 0}, "mean_difference": -0.07, "mean_absolute_difference_as_percent_of_the_mean_size": 4.6, "mean_absolute_difference_in_changes_between_members_as_percent_of_their_mean_size": 3.3}, "r²SCAN against HSE06": {"on_each_member's_sign": {"agree": 4, "disagree": 0}, "on_each_pair's_order": {"agree": 6, "disagree": 0}, "mean_difference": 0.05, "mean_absolute_difference_as_percent_of_the_mean_size": 4.6, "mean_absolute_difference_in_changes_between_members_as_percent_of_their_mean_size": 4.3}}}, {"quantity": "the level 0/−1 with the passivant, in eV over the valence edge of Ge", "methods_and_checks": ["Plane-wave PAW DFT, with waves that fade out about a cutoff of 510 eV and end at 561, the one k-point (¼, ¼, ¼) and 0.01 eV of Gaussian smearing. The meta-GGA r²SCAN and the screened hybrid HSE06 each relaxed all the atoms, at a fixed lattice. The learned potential PET-MAD proposed the forms. Each defect is in its lowest held charge, and a group such as OH is whole unless a note says otherwise. A layer's band edges are calculated apart, in the same functional on a k-mesh, and lined up by the potential at its inner atoms. They are the bulk material's, and lack a thin layer's confinement, though a monolayer's are those of the lone sheet. A crystal's have r²SCAN's shift from spin–orbit coupling, which nothing else has, and a glass's lie in the tails of its bands. Against 10 measured activation energies of H₂'s reaction with dangling bonds and of the H's loss, with zero-point terms, HSE06 was 0.35 eV off on average (16% of their size). That missed our marks, but beat predicting no change between like cases. The others' mean misses were: HISS 0.36 eV (17%), r²SCAN 0.39 eV (18%). At the Si and Ge of a channel, its barriers counted from H₂ in the gas were on average 0.33 eV too low (21%), and its energies to free an H atom 0.48 eV too high (18%). Some of the measured barriers count from H₂ dissolved in the oxide, which could move that first error by 0.1 eV (6%) either way. Those are all in Si, SiGe, SiC or SiO₂, and no other material's, passivant's or step's energy was checked. r²SCAN's anharmonic X–H stretches were on average 2.6% from 12 measured ones, some of them on free surfaces. That failed our check, as it did no better between like cases than predicting no change. Against 10 measured levels of dangling bonds at Si and SiC under SiO₂, HSE06 was 0.58 eV off on average (28% of the gap). That failed our check, as it did no better between like cases than predicting no change. On Si its +1/0 levels were on average 0.31 eV too low (28%), and its 0/−1 levels 0.13 eV too high (12%). On SiC those of a C adatom over a second-layer C, which may not be the measured centre, were 2.01 eV too high (62%). Against 46 measured levels of main-group defects in bulk crystals, placed in the middle of such stacks' channels, HSE06 gave a value for 43, and was 0.13 eV off on average (7% of the gap). That missed our marks, but beat predicting no change between like cases. Against 24 measured levels of transition metals placed likewise, HSE06 was 0.18 eV off on average (13% of the gap). That passed our check. Against 9 measured levels in insulators, which are less surely assigned, HSE06 gave a value for 7, and was 0.54 eV off on average (8% of the insulator's calculated gap), mostly too low. That missed our marks, but beat predicting no change between like cases. Against 36 measured valence offsets at insulators, HSE06 was 0.73 eV off on average (36% of their size), mostly too low. That missed our marks, but beat predicting no change between like cases. HSE06's isotropic hyperfine couplings were a median of 22% from 9 measured ones. That missed our marks, but beat predicting no change between like cases. For GeO₂ on Ge(001), the HSE06 barrier for holes from Ge into amorphous GeO₂, as a mean over its interfaces, is 0.64 eV (16%) under the median of 3 laboratories' measurements, which span 0.9 eV. "], "members": [{"member": "a dangling bond on Ge, backed by three Ge, at H102, 1.4 Å into the Ge from interface 2, Ge(001) under GeO₂", "note": "With the passivant: In HSE06 the far atoms' potential fits the model of charge −3 and −4 poorly, so its correction is less sure.", "HSE06": 0.39, "HISS": 0.61, "TASK": 0.32, "r²SCAN": 0.14}, {"member": "a dangling bond on Ge, backed by three Ge, at H98, 0.8 Å into the Ge from interface 1, Ge(001) under GeO₂", "HSE06": 0.34, "HISS": 0.56, "TASK": 0.24, "r²SCAN": 0.08}], "agreement": {"margin": 0.05, "HISS against HSE06": {"on_each_member's_sign": {"agree": 2, "disagree": 0}, "on_each_pair's_order": {"agree": 0, "disagree": 0, "too_close_to_tell": 1}, "mean_difference": 0.22, "mean_absolute_difference_as_percent_of_the_mean_size": 60.3, "mean_absolute_difference_in_changes_between_members_as_percent_of_their_mean_size": null}, "TASK against HSE06": {"on_each_member's_sign": {"agree": 2, "disagree": 0}, "on_each_pair's_order": {"agree": 0, "disagree": 0, "too_close_to_tell": 1}, "mean_difference": -0.085, "mean_absolute_difference_as_percent_of_the_mean_size": 23.3, "mean_absolute_difference_in_changes_between_members_as_percent_of_their_mean_size": null}, "r²SCAN against HSE06": {"on_each_member's_sign": {"agree": 2, "disagree": 0}, "on_each_pair's_order": {"agree": 0, "disagree": 0, "too_close_to_tell": 1}, "mean_difference": -0.255, "mean_absolute_difference_as_percent_of_the_mean_size": 69.9, "mean_absolute_difference_in_changes_between_members_as_percent_of_their_mean_size": null}}}, {"quantity": "the level −1/−2 with the passivant, in eV over the valence edge of Ge", "methods_and_checks": ["Plane-wave PAW DFT, with waves that fade out about a cutoff of 510 eV and end at 561, the one k-point (¼, ¼, ¼) and 0.01 eV of Gaussian smearing. The meta-GGA r²SCAN and the screened hybrid HSE06 each relaxed all the atoms, at a fixed lattice. The learned potential PET-MAD proposed the forms. Each defect is in its lowest held charge, and a group such as OH is whole unless a note says otherwise. A layer's band edges are calculated apart, in the same functional on a k-mesh, and lined up by the potential at its inner atoms. They are the bulk material's, and lack a thin layer's confinement, though a monolayer's are those of the lone sheet. A crystal's have r²SCAN's shift from spin–orbit coupling, which nothing else has, and a glass's lie in the tails of its bands. Against 10 measured activation energies of H₂'s reaction with dangling bonds and of the H's loss, with zero-point terms, HSE06 was 0.35 eV off on average (16% of their size). That missed our marks, but beat predicting no change between like cases. The others' mean misses were: HISS 0.36 eV (17%), r²SCAN 0.39 eV (18%). At the Si and Ge of a channel, its barriers counted from H₂ in the gas were on average 0.33 eV too low (21%), and its energies to free an H atom 0.48 eV too high (18%). Some of the measured barriers count from H₂ dissolved in the oxide, which could move that first error by 0.1 eV (6%) either way. Those are all in Si, SiGe, SiC or SiO₂, and no other material's, passivant's or step's energy was checked. r²SCAN's anharmonic X–H stretches were on average 2.6% from 12 measured ones, some of them on free surfaces. That failed our check, as it did no better between like cases than predicting no change. Against 10 measured levels of dangling bonds at Si and SiC under SiO₂, HSE06 was 0.58 eV off on average (28% of the gap). That failed our check, as it did no better between like cases than predicting no change. On Si its +1/0 levels were on average 0.31 eV too low (28%), and its 0/−1 levels 0.13 eV too high (12%). On SiC those of a C adatom over a second-layer C, which may not be the measured centre, were 2.01 eV too high (62%). Against 46 measured levels of main-group defects in bulk crystals, placed in the middle of such stacks' channels, HSE06 gave a value for 43, and was 0.13 eV off on average (7% of the gap). That missed our marks, but beat predicting no change between like cases. Against 24 measured levels of transition metals placed likewise, HSE06 was 0.18 eV off on average (13% of the gap). That passed our check. Against 9 measured levels in insulators, which are less surely assigned, HSE06 gave a value for 7, and was 0.54 eV off on average (8% of the insulator's calculated gap), mostly too low. That missed our marks, but beat predicting no change between like cases. Against 36 measured valence offsets at insulators, HSE06 was 0.73 eV off on average (36% of their size), mostly too low. That missed our marks, but beat predicting no change between like cases. HSE06's isotropic hyperfine couplings were a median of 22% from 9 measured ones. That missed our marks, but beat predicting no change between like cases. For GeO₂ on Ge(001), the HSE06 barrier for holes from Ge into amorphous GeO₂, as a mean over its interfaces, is 0.64 eV (16%) under the median of 3 laboratories' measurements, which span 0.9 eV. "], "members": [{"member": "a dangling bond on Ge, backed by three Ge, at H102, 1.4 Å into the Ge from interface 2, Ge(001) under GeO₂", "note": "In HSE06 these two charges are never the lowest together. With the passivant: In HSE06 the far atoms' potential fits the model of charge −3 and −4 poorly, so its correction is less sure.", "HSE06": 1.15, "HISS": 1.51, "TASK": 1.21, "r²SCAN": 0.93}, {"member": "a dangling bond on Ge, backed by three Ge, at H98, 0.8 Å into the Ge from interface 1, Ge(001) under GeO₂", "HSE06": 0.99, "TASK": 1.05}], "agreement": {"margin": 0.05, "TASK against HSE06": {"on_each_member's_sign": {"agree": 2, "disagree": 0}, "on_each_pair's_order": {"agree": 1, "disagree": 0}, "mean_difference": 0.06, "mean_absolute_difference_as_percent_of_the_mean_size": 5.6, "mean_absolute_difference_in_changes_between_members_as_percent_of_their_mean_size": 0.0}}}]}